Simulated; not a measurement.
{"formula": "C3H7CdNO6", "space_group": "Pna2_1", "property": "refractive index and optical absorption", "method": {"name": "r²SCAN+rVV10 by independent particles, moved to HSE06's gap, without excitons, local fields, phonons or spin–orbit coupling", "program": "dft", "known_error": "In our tests on 54 crystals with direct gaps over 1.2 eV, it missed the refractive index measured below the gap by 3% on average, while Abbe numbers were about a quarter too high, and absorption near the edge was often only half the measured."}, "notes": ["The onsets share the error of HSE06's gap. In our tests on 19 crystals other than halides to which it gave over 6 eV, HSE06 missed the measured gap, mostly an edge of absorption, by 0.65 eV on average, and was usually too narrow.", "Coordinates of k are in the reciprocal axes of the conventional cell.", "The remaining notes are on the crystal's structure and ground state.", "The gap in r²SCAN+rVV10 is typically 20 to 30% too narrow, by our tests."], "structure": {"cell": {"a": 6.931, "b": 9.485, "c": 10.569}, "sites": [["N", "4a", 0.1643, 0.1353, -0.0029], ["H", "4a", 0.0635, 0.2342, 0.3648], ["H", "4a", 0.0225, 0.1092, 0.0177], ["H", "4a", 0.174, 0.1747, 0.9068], ["H", "4a", 0.1269, 0.7655, 0.0703], ["H", "4a", 0.2185, 0.2046, 0.0623], ["H", "4a", 0.2448, 0.0444, 0.0036], ["H", "4a", 0.1974, 0.9753, 0.3414], ["Cd", "4a", 0.0998, 0.4934, 0.2076], ["C", "4a", 0.0538, 0.7936, 0.7982], ["C", "4a", 0.2051, 0.4676, 0.9236], ["C", "4a", 0.2392, 0.7905, 0.1414], ["O", "4a", 0.0273, 0.4672, 0.9061], ["O", "4a", 0.0803, 0.7122, 0.7052], ["O", "4a", 0.1486, 0.9022, 0.8231], ["O", "4a", 0.17, 0.4031, 0.6237], ["O", "4a", 0.2368, 0.2048, 0.7307], ["O", "4a", 0.2151, 0.9582, 0.5312]], "relaxed_in": "r²SCAN+rVV10", "starting_structure": "a measured one from the Crystallography Open Database"}, "values": {"refractive_index_at_long_wavelengths": 1.59, "electronic_permittivity": 2.53, "refractive_index_at_589_nm": 1.61, "refractive_index_at_589_nm_by_polarisation": {"along a": 1.6, "along b": 1.6, "along c": 1.61}, "birefringence_at_long_wavelengths": 0.009, "birefringence_at_589_nm": 0.009, "abbe_number": 56, "onset_of_direct_absorption_at_1_per_μm_eV": 6.67, "onset_above_band_gap_eV": 0.03, "onset_of_direct_absorption_at_10_per_μm_eV": 7.33, "direct_absorption_at_589_nm_per_μm": 0, "efficiency_of_an_ideal_solar_cell_0.5_μm_thick_by_direct_absorption_percent": 0.0}, "ground_state": {"method": "r²SCAN+rVV10", "program": "dft", "energy_above_hull_meV_per_atom": 101, "magnetic_order": "none"}, "notes_on_the_results": {"notes": ["Every transition is moved up by 1.38 eV, which makes the least direct gap 6.64 eV, as in HSE06. That is also its band gap.", "The transition across r²SCAN+rVV10's least direct gap, at a point near k = (0, 0.18, 0), is weak: its Kane energy 2|p|²/m is 0.05 eV, as a mean over polarisations (0.11 along a, 0.01 along b and 0.03 along c). That is summed over the 2 transitions within about 0.03 eV of the lowest. The first transition at that point whose mean Kane energy is 1 eV or more lies 1.25 eV higher.", "The polarisations' onsets lie close together: their spread, from where one reaches 1 per μm to where all do, is 0.04 eV.", "Up to 14 eV, the mean ε₂, smoothed by 0.1 eV, has peaks of 4.4 at 8.4 eV and 2.2 at 11.1 eV."]}, "run_times": {"this_property": ["HSE06 single point with band energies (72 atoms, 12 k-points, bands at 9 k-points): 72 s on 32 vCPUs (AMD EPYC).", "r²SCAN+rVV10 single point with independent-particle optics (72 atoms, 24 k-points, 12-point k-mesh for the optics, 331 bands, k·p interpolation between the k-points): 65 s on 16 vCPUs (AMD EPYC).", "r²SCAN+rVV10 single point with independent-particle optics (72 atoms, 24 k-points, 1 k-point for the optics, 116 empty bands): 66 s on 16 vCPUs (AMD EPYC).", "Together these used 73 vCPU-minutes."]}}